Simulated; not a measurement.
{"formula": "Bi2Sn2O7", "space_group": "Fd-3m", "property": "core-level shift in X-ray photoemission", "of": {"line": "Bi 4f", "reference": "bismuth, in space group 166"}, "method": {"name": "r²SCAN without spin–orbit coupling, with a core electron taken out of one atom in a supercell of 88 atoms, and the valence electrons relaxed (ΔSCF). Our own script subtracts the reference crystal's result", "program": "VASP 6.6.1, with our DFT code and pydefect 0.10.1 for a charged supercell's images", "known_error": "In our tests on 16 lines of oxides with a gap, 11 shifts were 0.4 to 1.5 eV above the measured ones, by 1.1 on average, and the others, which were Ti's and those of the narrow-gap Bi₂O₂Se, were up to 0.8 below them."}, "notes": ["The hole leaves the supercell charged. The screening part includes a correction of +0.36 eV for its periodic images, with the electrons' permittivity of 5.4 that our DFT code gives in r²SCAN.", "Counted from the valence band's top, as the known error's measurements of such crystals are too, a shift tells as much of that top as of the atom's charge. Counted from the Fermi level, as most spectra are, the line would lie higher by up to that top's real distance from the conduction band. The top is r²SCAN's, whose error differs between kinds of state, so a small shift between two crystals with unlike tops may be the functional's.", "A positive shift is a higher binding energy than the reference's. The initial-state part is from the level's depth in the ground state, and the screening part is positive where the hole is screened less well than in the reference. Satellites, vibrations and surfaces are left out.", "The level's depth is from the crystal's own cell, and the screening part from two runs of the supercell with the same settings, with the hole and without. There the hole's atom is a species of its own, and the others may have softer PAW files.", "The reference was calculated at its measured structure.", "The remaining notes are on the crystal's structure and ground state.", "A real form can lie above another if it is made at high pressure or temperature. DFT can also misrank two forms, as r²SCAN puts rutile above anatase, and hcp Co above bcc.", "With spin–orbit coupling a gap in r²SCAN is usually too narrow, so it needn't be nearer the real one than the gap without."], "caution": "Some of these results are doubtful; see the notes after them.", "structure": {"origin_choice": 2, "cell": {"a": 10.625}, "sites": [["Bi", "16c", 0, 0, 0], ["Sn", "16d", 0.5, 0.5, 0.5], ["O", "8a", 0.125, 0.125, 0.125], ["O", "48f", 0.4191, 0.125, 0.125]], "relaxed_in": "r²SCAN", "starting_structure": "a calculated one from the Materials Project"}, "values": {"binding_energy_from_the_valence_band_top_eV": 157.25, "binding_energy_shift_eV": 0.25, "initial_state_part_eV": -0.97, "screening_part_eV": 1.22, "counted_from": "the valence band's top", "reference_counted_from": "the Fermi level"}, "ground_state": {"method": "r²SCAN", "program": "our DFT code", "energy_above_hull_meV_per_atom": 22, "magnetic_order": "none"}, "notes_on_the_results": {"notes": ["In the supercell of the reference, bismuth, the hole raises the Fermi level by 0.3 eV, so these energies may all be too low by up to that much.", "The remaining notes are on the crystal's structure and ground state.", "The crystal lies 22 meV per atom above another structure of this formula, one from OQMD in space group Cc.", "Without spin–orbit coupling, a wide gap in r²SCAN of an oxide of Bi is typically within about 10% of the measured edge of absorption."]}, "run_times": {"this_property": ["Our DFT code, r²SCAN DFPT permittivity and Born charges with their ground state (22 atoms, 3×3×3 k-mesh, 4×4×4 k-mesh for the field's response in a reduced basis): 83 s on 16 vCPUs (AMD EPYC).", "pydefect, image-charge correction: 2 s on 4 vCPUs (AMD EPYC).", "Its runs, timed or not, include those on its reference."]}}